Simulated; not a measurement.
{"material": "amorphous SiO₂/largely crystalline HfO₂ with an oxide layer of 75% Mg and 25% V", "family": "dipole layers between amorphous silica and largely crystalline hafnia", "design": {"dopant": "V", "codopant": "Mg", "share": 75}, "added_cations_1e14_per_cm2": {"Mg": 5.44, "V": 1.81}, "method": "Learned potentials made this structure. NEP89 quenched the two films, and PET-MAD relaxed them, and then, with every mass set to 25 u, melted the middle of the stack at 5000 K, held it at 3200 K for 4.5 ps, cooled it to 1400 K in 9 ps and then to 100 K, and relaxed it. r²SCAN at 500 eV (PAW, Γ point, dipole correction) then relaxed it for up to 12 steps, towards 0.12 eV/Å. Atoms tagged 0 stayed where the potentials put them, and those tagged 2 moved as one body. The undoped stacks' and crystalline oxides' values were calculated beforehand in the DFT code, with the same PAW files. A threshold shift is the vacuum step of a blank, which is the same stack with a layer of HfO₂, less this stack's.", "check_against_measurements": "This method missed its check: for six elements, differences between mean shifts were 0.32 V off, where 0.25 was allowed and predicting no change gives 0.44. That supports a large change's direction, and not its size. The other quantities are unchecked. No measured shift was compared for V.", "limits": "There is no silicon channel, gate metal or fixed charge, and the layer was put at the interface by hand. The potentials have no explicit long-range electrostatics. PET-MAD's energies favour large dipoles more than r²SCAN's do, so it probably exaggerates differences between layers. The slab's free faces can set its gap. The melt's height is fixed by an assumed volume for each oxide, which the added thickness mostly repeats.", "note": "This is one small glass. Its step scatters from glass to glass by 0.6 to 1.2 V, depending on the layer, so only the mean of many is a prediction. A state's shares are as the DFT code divides it among the atoms, and another division would give other shares.", "zero_of_the_shifts": "The blank only adds HfO₂ to HfO₂, which should shift nothing, yet its vacuum step lies 0.26 ± 0.05 V from that of the stack with no layer, for an unknown cause. So the zero of these shifts is unsure by about that much, and those from the blank were mostly more negative than the measured ones.", "threshold_shift_of_all_cells_V": {"mean": -0.298, "standard_error": 0.081, "cells": 127, "mean_from_the_stack_with_no_layer": -0.029}, "r2SCAN": {"vacuum_step_hafnia_less_silica_eV": -2.979, "slab_gap_eV": 0.366, "highest_filled_state_shares": {"Si": 0.04, "O": 0.94, "Hf": 0.0, "Mg": 0.02, "V": 0.0}, "lowest_empty_state_shares": {"Si": 0.0, "O": 0.25, "Hf": 0.03, "Mg": 0.0, "V": 0.72}, "threshold_shift_V": 0.674, "largest_force_left_eV_per_angstrom": 0.081, "dopants": {"Mg": {"effective_coordination_number": 4.42, "oxygen_bond_angstrom": 2.044, "share_of_its_oxygens_on_Si": 0.7, "share_of_its_oxygens_on_Hf": 0.52}, "V": {"effective_coordination_number": 4.14, "oxygen_bond_angstrom": 1.767, "share_of_its_oxygens_on_Si": 0.11, "share_of_its_oxygens_on_Hf": 0.78}}, "Si_O_Si_bridges": 40, "oxygens_on_one_Si": 16, "O_O_bonds": 0}, "structure_from_the_learned_potentials": {"cell_angstrom": [10.5, 10.5, 29.0], "elements": "Si O Si Si Si O O Si O O Si O O O O O Si O Si O O O O Si O Si Si O O O O Si O O O Si Si Si O O O Si Si Si Si O Si O O O O O O Si O O Si O O O O O O O O O Si O O Si O O Hf Hf O O O O Hf O Hf O O O O O O O Hf O O O O Hf Hf O O O Hf Hf O O Hf Hf O O O Hf O O O O O O O Hf Hf O Hf O O O O O O O O Hf O Hf O Hf Hf O O Hf O Hf O Hf O Hf Hf O Mg O Mg Mg Mg O O Mg O O O V Mg O O V O O O", "tags": "0001010000011000011101010110001101000011101101101010110000110100111010112122212111221112112122221221222122112211222122111122111212112112212211111111111111111111111", "positions_angstrom": [[4.517, 4.554, 6.404], [3.075, 4.313, 7.098], [4.161, 9.939, 6.422], [9.078, 10.49, 16.101], [8.043, 7.101, 6.487], [4.351, 0.44, 10.4], [4.951, 3.144, 5.748], [3.866, 0.668, 8.902], [1.1, 3.578, 8.764], [8.564, 9.489, 8.853], [5.426, 1.963, 6.765], [8.83, 0.809, 11.16], [8.558, 3.1, 12.989], [9.339, 2.092, 8.493], [1.422, 2.11, 6.657], [8.844, 5.83, 5.891], [1.598, 0.598, 7.238], [7.302, 7.489, 16.426], [0.32, 0.817, 13.948], [7.963, 8.749, 11.421], [9.036, 8.365, 6.549], [1.03, 5.034, 12.907], [6.899, 2.22, 7.33], [4.35, 2.639, 13.187], [2.257, 0.732, 8.716], [7.804, 7.39, 12.34], [8.898, 9.739, 10.496], [7.51, 6.721, 7.985], [4.508, 1.939, 8.119], [8.569, 0.456, 6.596], [0.993, 7.577, 12.582], [0.93, 9.098, 12.0], [5.689, 4.797, 7.511], [7.088, 5.19, 15.256], [2.621, 10.382, 6.202], [6.006, 6.187, 8.284], [9.541, 4.578, 6.606], [8.461, 1.982, 7.111], [7.76, 7.649, 13.993], [5.681, 5.951, 9.785], [10.434, 9.243, 10.731], [9.264, 9.726, 7.386], [2.658, 5.172, 13.372], [0.009, 6.378, 13.073], [1.624, 3.633, 7.211], [0.222, 1.962, 12.791], [9.349, 2.24, 11.861], [5.227, 0.574, 5.95], [6.397, 6.646, 12.22], [0.638, 4.596, 6.347], [7.412, 10.361, 16.193], [5.017, 7.252, 7.563], [0.314, 9.883, 13.273], [3.808, 10.42, 11.85], [9.304, 4.631, 8.24], [4.519, 5.859, 5.413], [5.155, 7.275, 5.936], [0.322, 10.137, 7.43], [3.893, 2.901, 19.768], [3.604, 0.317, 19.558], [6.736, 7.377, 5.552], [4.714, 9.404, 12.636], [4.384, 8.617, 5.515], [4.37, 9.854, 8.061], [9.17, 6.48, 12.134], [9.767, 3.312, 10.703], [6.813, 6.806, 15.05], [8.979, 3.137, 6.089], [3.587, 1.371, 12.574], [10.008, 3.449, 9.125], [3.128, 3.635, 13.648], [5.45, 3.564, 12.43], [3.665, 2.943, 22.066], [1.792, 6.858, 19.461], [8.908, 1.532, 21.581], [3.667, 1.571, 23.541], [1.917, 4.061, 21.764], [2.378, 5.652, 17.755], [0.166, 2.946, 22.062], [7.173, 2.514, 20.045], [5.574, 1.366, 19.414], [3.63, 5.393, 19.891], [5.413, 1.532, 21.58], [3.662, 6.83, 23.512], [1.645, 1.115, 14.842], [0.08, 7.874, 20.007], [5.266, 10.485, 17.615], [1.92, 9.317, 21.752], [5.472, 6.526, 19.477], [1.734, 8.422, 18.232], [7.165, 4.391, 23.585], [8.829, 3.094, 18.083], [3.662, 4.388, 23.587], [0.168, 8.201, 22.033], [5.413, 5.539, 23.15], [8.914, 4.058, 21.77], [1.922, 0.62, 17.482], [3.671, 9.627, 23.571], [8.918, 0.276, 23.158], [7.377, 4.233, 17.224], [5.413, 4.059, 21.775], [0.167, 4.391, 23.579], [7.168, 8.197, 22.037], [3.731, 6.656, 16.229], [0.164, 6.831, 23.504], [5.411, 6.786, 21.558], [2.058, 3.122, 18.156], [8.932, 6.647, 19.374], [5.422, 9.315, 21.755], [1.917, 6.79, 21.554], [3.353, 8.502, 16.279], [7.123, 5.423, 19.026], [7.162, 1.573, 23.542], [0.169, 9.628, 23.571], [0.167, 1.572, 23.532], [8.924, 1.447, 19.404], [3.669, 8.198, 22.034], [7.162, 6.831, 23.513], [5.931, 1.428, 16.16], [3.667, 7.948, 19.871], [9.176, 5.489, 17.342], [3.656, 2.207, 16.258], [8.909, 6.787, 21.555], [7.172, 9.628, 23.576], [8.888, 8.211, 18.17], [4.842, 5.085, 17.653], [0.689, 3.284, 16.07], [1.917, 5.539, 23.143], [7.38, 2.752, 15.808], [7.162, 2.944, 22.068], [0.161, 2.784, 19.821], [6.978, 8.99, 17.894], [8.915, 5.538, 23.145], [5.209, 7.83, 17.933], [9.449, 0.586, 17.566], [5.42, 0.276, 23.159], [1.921, 1.534, 21.579], [0.101, 4.03, 18.007], [8.917, 9.316, 21.753], [1.92, 0.277, 23.157], [5.212, 6.957, 14.817], [1.827, 1.396, 19.492], [3.572, 9.261, 18.169], [7.02, 7.876, 19.844], [6.911, 3.469, 13.931], [5.897, 2.606, 17.81], [10.301, 3.9, 14.278], [9.338, 7.241, 16.072], [4.738, 7.546, 12.9], [10.039, 6.056, 14.591], [7.271, 0.11, 19.207], [5.295, 5.222, 11.41], [0.206, 5.483, 19.4], [9.906, 9.123, 16.018], [5.347, 2.048, 14.359], [2.038, 1.947, 16.342], [0.034, 9.405, 18.202], [3.645, 5.947, 12.374], [9.504, 0.987, 14.885], [3.548, 4.3, 18.584], [0.233, 0.259, 19.683], [2.346, 9.708, 11.603], [2.625, 5.929, 14.815]]}, "structure_after_r2SCAN": {"cell_angstrom": [10.5, 10.5, 29.0], "elements": "Si O Si Si Si O O Si O O Si O O O O O Si O Si O O O O Si O Si Si O O O O Si O O O Si Si Si O O O Si Si Si Si O Si O O O O O O Si O O Si O O O O O O O O O Si O O Si O O Hf Hf O O O O Hf O Hf O O O O O O O Hf O O O O Hf Hf O O O Hf Hf O O Hf Hf O O O Hf O O O O O O O Hf Hf O Hf O O O O O O O O Hf O Hf O Hf Hf O O Hf O Hf O Hf O Hf Hf O Mg O Mg Mg Mg O O Mg O O O V Mg O O V O O O", "tags": "0001010000011000011101010110001101000011101101101010110000110100111010112122212111221112112122221221222122112211222122111122111212112112212211111111111111111111111", "positions_angstrom": [[4.517, 4.554, 6.404], [3.075, 4.313, 7.098], [4.161, 9.939, 6.422], [8.955, 10.617, 15.99], [8.043, 7.101, 6.487], [4.375, 0.47, 10.394], [4.951, 3.144, 5.748], [3.866, 0.668, 8.902], [1.1, 3.578, 8.764], [8.564, 9.489, 8.853], [5.426, 1.963, 6.765], [8.761, 0.854, 11.136], [8.467, 3.159, 12.924], [9.339, 2.092, 8.493], [1.422, 2.11, 6.657], [8.844, 5.83, 5.891], [1.598, 0.598, 7.238], [7.125, 7.636, 16.329], [0.286, 0.912, 13.874], [7.91, 8.817, 11.405], [9.036, 8.365, 6.549], [0.955, 5.094, 12.754], [6.899, 2.22, 7.33], [4.219, 2.708, 13.084], [2.257, 0.732, 8.716], [7.742, 7.45, 12.29], [8.857, 9.789, 10.471], [7.51, 6.721, 7.985], [4.508, 1.939, 8.119], [8.569, 0.456, 6.596], [0.929, 7.64, 12.53], [0.917, 9.16, 11.955], [5.689, 4.797, 7.511], [6.874, 5.338, 15.158], [2.621, 10.382, 6.202], [6.006, 6.187, 8.284], [9.541, 4.578, 6.606], [8.461, 1.982, 7.111], [7.729, 7.73, 13.955], [5.703, 6.004, 9.792], [10.397, 9.329, 10.722], [9.264, 9.726, 7.386], [2.565, 5.258, 13.247], [-0.056, 6.427, 12.952], [1.624, 3.633, 7.211], [0.154, 2.055, 12.725], [9.265, 2.287, 11.806], [5.227, 0.574, 5.95], [6.329, 6.698, 12.247], [0.638, 4.596, 6.347], [7.287, 10.498, 16.051], [5.017, 7.252, 7.563], [0.362, 9.967, 13.244], [3.771, 10.481, 11.818], [9.304, 4.631, 8.24], [4.519, 5.859, 5.413], [5.155, 7.275, 5.936], [0.322, 10.137, 7.43], [3.746, 3.151, 19.596], [3.424, 0.558, 19.404], [6.736, 7.377, 5.552], [4.689, 9.514, 12.651], [4.384, 8.617, 5.515], [4.37, 9.854, 8.061], [9.093, 6.539, 12.04], [9.718, 3.372, 10.691], [6.642, 6.954, 14.943], [8.979, 3.137, 6.089], [3.445, 1.441, 12.482], [10.008, 3.449, 9.125], [3.023, 3.724, 13.547], [5.35, 3.602, 12.34], [3.459, 3.169, 21.91], [1.602, 7.089, 19.309], [8.702, 1.758, 21.424], [3.461, 1.797, 23.384], [1.712, 4.287, 21.607], [2.235, 5.932, 17.61], [-0.04, 3.173, 21.905], [6.976, 2.736, 19.896], [5.399, 1.564, 19.261], [3.405, 5.608, 19.778], [5.207, 1.759, 21.424], [3.457, 7.057, 23.355], [1.601, 1.297, 14.749], [-0.115, 8.098, 19.852], [5.096, 10.658, 17.459], [1.714, 9.544, 21.596], [5.264, 6.73, 19.33], [1.54, 8.676, 18.119], [6.959, 4.618, 23.428], [8.646, 3.29, 17.937], [3.456, 4.615, 23.43], [-0.038, 8.427, 21.876], [5.207, 5.765, 22.994], [8.708, 4.284, 21.613], [1.771, 0.876, 17.363], [3.465, 9.853, 23.414], [8.712, 0.503, 23.002], [7.173, 4.397, 17.092], [5.207, 4.285, 21.618], [-0.039, 4.617, 23.422], [6.962, 8.424, 21.88], [3.536, 6.883, 16.089], [-0.042, 7.057, 23.348], [5.205, 7.012, 21.402], [1.859, 3.4, 18.065], [8.732, 6.843, 19.21], [5.216, 9.542, 21.599], [1.711, 7.017, 21.398], [3.11, 8.713, 16.121], [6.935, 5.646, 18.89], [6.956, 1.799, 23.385], [-0.037, 9.855, 23.414], [-0.039, 1.798, 23.375], [8.723, 1.649, 19.249], [3.463, 8.425, 21.877], [6.956, 7.057, 23.356], [5.843, 1.572, 16.029], [3.48, 8.174, 19.718], [8.982, 5.698, 17.204], [3.498, 2.556, 16.186], [8.703, 7.014, 21.398], [6.966, 9.854, 23.419], [8.649, 8.452, 18.104], [4.675, 5.221, 17.555], [0.525, 3.461, 15.942], [1.711, 5.765, 22.986], [7.267, 2.912, 15.667], [6.956, 3.171, 21.911], [-0.044, 3.003, 19.668], [6.756, 9.152, 17.733], [8.709, 5.765, 22.988], [4.966, 7.986, 17.747], [9.286, 0.763, 17.442], [5.214, 0.503, 23.003], [1.715, 1.761, 21.422], [-0.108, 4.253, 17.853], [8.712, 9.542, 21.596], [1.715, 0.503, 23.0], [5.058, 7.177, 14.718], [1.613, 1.607, 19.34], [3.363, 9.488, 18.0], [6.758, 8.098, 19.69], [6.795, 3.578, 13.804], [5.775, 2.775, 17.656], [10.17, 3.941, 14.101], [9.171, 7.366, 15.798], [4.637, 7.642, 12.771], [9.966, 6.095, 14.463], [7.077, 0.325, 19.053], [5.213, 5.27, 11.366], [0.026, 5.711, 19.239], [9.751, 9.233, 15.944], [5.184, 2.113, 14.272], [1.901, 2.202, 16.217], [-0.191, 9.568, 18.142], [3.569, 6.024, 12.262], [9.443, 1.075, 14.773], [3.348, 4.519, 18.464], [0.036, 0.475, 19.575], [2.354, 9.697, 11.534], [2.512, 6.04, 14.673]]}, "run_times": ["melt and quench of 2 cells with the learned potential PET-MAD, 64 runs (163 atoms): 3,228 to 6,364 s each on 4 vCPUs (AMD EPYC, Intel Xeon).", "r²SCAN relaxation, 128 runs (163 atoms): 107 to 753 s each on 16 vCPUs (AMD EPYC, Intel Xeon).", "HSE06 single point, 4 runs (163 atoms): 547 to 902 s each on 16 vCPUs (AMD EPYC, Intel Xeon)."]}